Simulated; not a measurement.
{"formula": "(NH4)2Co[B6O7(OH)6]2·4H2O", "space_group": "P-1", "property": "relaxed structure and formation energy", "method": {"name": "r²SCAN+U+rVV10 (U = 2.3 eV on Co)", "program": "dft", "known_error": "On molecular and organic crystals with hydrogen in our tests, none with a Hubbard U, it put 14 formation energies 0.1 eV per atom below their measured enthalpies, and made volumes 5% too small, on average. Its competing phases and elements may have used any of our builds. Put on one zero, their energies agreed within 0.13 meV per atom in nine of ten, but about one magnetic run in fifty ended in another state."}, "notes": ["The hull is built from a list of measured and predicted phases of these elements, in the same method. Most of those were relaxed by a learned potential and then loosely by DFT, which in a few left the potential's cell as it was.", "The energies of the metals with a U, and of O₂, F₂ and Cl₂, each have a shift that is fitted to measured formation enthalpies.", "The formation energy leaves out zero-point energy, which matters with so much hydrogen, and in our tests those of compounds rich in N–H bonds lay 0.06 to 0.19 eV per atom below their measured enthalpies.", "A label such as H1 counts that element's sites, in the structure's order.", "Our list of phases has no other structure of this formula, so none was compared.", "The relaxed crystal is itself among the listed phases, one from the Materials Project.", "In our tests on oxides, the gap in r²SCAN with a U missed measured ones by 0.5 eV on average, and was about as often too wide as too narrow.", "r²SCAN+U+rVV10 can choose the wrong magnetic order, or give one to a crystal that really has none."], "caution": "Some of these results are doubtful; see the notes after them.", "structure": {"cell": {"a": 7.379, "b": 7.773, "c": 10.872, "alpha": 107.99, "beta": 95.66, "gamma": 89.71}, "sites": [["N", "2i", 0.2722, 0.6375, 0.5982], ["H", "2i", 0.0321, 0.3514, 0.0336], ["H", "2i", 0.1259, 0.0367, 0.6031], ["H", "2i", 0.1145, 0.2966, 0.2592], ["H", "2i", 0.1367, 0.9625, 0.7883], ["H", "2i", 0.1682, 0.6319, 0.6529], ["H", "2i", 0.1991, 0.2689, 0.7782], ["H", "2i", 0.2192, 0.6779, 0.5198], ["H", "2i", 0.2805, 0.1865, 0.1094], ["H", "2i", 0.2804, 0.4578, 0.864], ["H", "2i", 0.3125, 0.9665, 0.8807], ["H", "2i", 0.3256, 0.5112, 0.5644], ["H", "2i", 0.3751, 0.7277, 0.6495], ["H", "2i", 0.3917, 0.4286, 0.0697], ["H", "2i", 0.3902, 0.2916, 0.6339], ["Co", "1a", 0, 0, 0], ["B", "2i", 0.1063, 0.5602, 0.2879], ["B", "2i", 0.1272, 0.892, 0.3519], ["B", "2i", 0.1677, 0.6968, 0.1159], ["B", "2i", 0.3333, 0.0087, 0.2075], ["B", "2i", 0.3588, 0.1416, 0.4464], ["B", "2i", 0.4586, 0.7576, 0.0395], ["O", "2i", 0.0175, 0.7506, 0.0403], ["O", "2i", 0.0558, 0.0505, 0.6775], ["O", "2i", 0.0858, 0.4091, 0.3255], ["O", "2i", 0.1172, 0.5466, 0.1601], ["O", "2i", 0.1194, 0.7231, 0.3825], ["O", "2i", 0.1876, 0.9165, 0.8602], ["O", "2i", 0.2053, 0.115, 0.1479], ["O", "2i", 0.2255, 0.8598, 0.2304], ["O", "2i", 0.2288, 0.0267, 0.4599], ["O", "2i", 0.2849, 0.3651, 0.7807], ["O", "2i", 0.3237, 0.638, 0.0401], ["O", "2i", 0.411, 0.2985, 0.0456], ["O", "2i", 0.422, 0.123, 0.329], ["O", "2i", 0.4341, 0.2815, 0.55], ["O", "2i", 0.4674, 0.9316, 0.1177]], "relaxed_in": "r²SCAN+U+rVV10 (U = 2.3 eV on Co)", "before_relaxation": {"source": "a measured one from the Crystallography Open Database", "space_group": "P-1", "cell": {"a": 7.535, "b": 7.867, "c": 11.053, "alpha": 107.95, "beta": 94.86, "gamma": 90.13}, "sites": [["N", "2i", 0.2684, 0.6428, 0.5963], ["H", "2i", 0.013, 0.326, 0.017], ["H", "2i", 0.099, 0.045, 0.624], ["H", "2i", 0.113, 0.326, 0.264], ["H", "2i", 0.143, 0.962, 0.801], ["H", "2i", 0.199, 0.655, 0.661], ["H", "2i", 0.226, 0.302, 0.772], ["H", "2i", 0.226, 0.681, 0.525], ["H", "2i", 0.263, 0.162, 0.111], ["H", "2i", 0.289, 0.449, 0.845], ["H", "2i", 0.296, 0.963, 0.87], ["H", "2i", 0.309, 0.532, 0.563], ["H", "2i", 0.355, 0.717, 0.635], ["H", "2i", 0.392, 0.396, 0.052], ["H", "2i", 0.394, 0.281, 0.604], ["Co", "1a", 0, 0, 0], ["B", "2i", 0.1101, 0.5658, 0.2848], ["B", "2i", 0.1279, 0.8929, 0.3497], ["B", "2i", 0.1689, 0.701, 0.1153], ["B", "2i", 0.3304, 0.0119, 0.2048], ["B", "2i", 0.3513, 0.1424, 0.4397], ["B", "2i", 0.46, 0.7605, 0.0453], ["O", "2i", 0.0264, 0.7527, 0.037], ["O", "2i", 0.0523, 0.0539, 0.676], ["O", "2i", 0.0802, 0.4165, 0.3216], ["O", "2i", 0.1144, 0.5537, 0.1587], ["O", "2i", 0.1269, 0.7254, 0.3787], ["O", "2i", 0.1809, 0.9233, 0.8579], ["O", "2i", 0.2062, 0.1125, 0.1426], ["O", "2i", 0.2208, 0.8646, 0.2273], ["O", "2i", 0.2265, 0.0273, 0.4545], ["O", "2i", 0.2857, 0.3749, 0.7759], ["O", "2i", 0.3256, 0.6436, 0.0439], ["O", "2i", 0.406, 0.2956, 0.0339], ["O", "2i", 0.4125, 0.1269, 0.3237], ["O", "2i", 0.4259, 0.28, 0.5406], ["O", "2i", 0.4664, 0.9335, 0.1197]]}}, "values": {"formation_energy_eV_per_atom": -1.686, "energy_above_hull_meV_per_atom": 0, "band_gap_eV": 4.02, "gap_is_direct": true, "least_direct_gap_eV": 4.02, "density_g_per_cm3": 2.04, "volume_Å3_per_atom": 8.08, "magnetic_order": "ferromagnetic", "kind_of_order_is_decided_in_this_method": false, "net_moment_μB_per_formula_unit": 3.0, "dimensions_of_bonding": 0, "is_polar": false, "nearest_neighbours_Å": {"H–O": 0.97, "N–H": 1.03, "B–O": 1.36, "Co–O": 2.08}, "neighbours": {"N": "4 H (3 at 1.03 and 1 at 1.04 Å)", "H1, H2, H6, H9, H10, H13 and H14": "1 O at 0.97 to 0.98 Å, facing 1 O at 1.77 to 1.99 Å (O–H···O 149 to 176°)", "H3, H4 and H8": "1 O at 0.98 to 1.00 Å, facing 1 O at 1.63 to 1.73 Å (O–H···O 169 to 178°)", "H5, H11 and H12": "1 N at 1.03 Å, facing 1 O at 1.85 to 1.95 Å (N–H···O 153 to 165°)", "H7": "1 N at 1.04 Å, facing 1 O at 1.73 Å (N–H···O 174°)", "Co": "6 O (2 at 2.08, 2 at 2.11 and 2 at 2.12 Å) [CoO₆ octahedron]", "B1, B5 and B6": "3 O at 1.36 to 1.38 Å", "B2, B3 and B4": "4 O at 1.44 to 1.52 Å", "O1 and O7": "1 H at 0.98 to 0.99 Å, 1 B at 1.45 to 1.48 Å and 1 Co at 2.08 to 2.12 Å (B–O–Co 124 to 126°)", "O2, O3, O12 and O14": "1 H at 0.98 Å and 1 B at 1.37 to 1.46 Å", "O4, O5, O9, O11, O13 and O15": "2 B at 1.36 to 1.47 Å (121 to 124° apart)", "O6": "2 H at 0.98 and 1.00 Å (104° apart) and 1 Co at 2.11 Å", "O8": "3 B (2 at 1.50 and 1 at 1.52 Å)", "O10": "2 H at 0.97 Å (107° apart)"}, "lowest_mixture_of_other_formulas": [{"formula": "H3BO3", "space_group": "P3_2", "share_of_atoms": 0.431, "formation_energy_eV_per_atom": -1.655, "structure_is_from": "the Materials Project"}, {"formula": "NH4B3O5", "space_group": "C2/c", "share_of_atoms": 0.356, "formation_energy_eV_per_atom": -1.813, "structure_is_from": "the Materials Project"}, {"formula": "H2O", "space_group": "R-3", "share_of_atoms": 0.134, "formation_energy_eV_per_atom": -1.085, "structure_is_from": "the Materials Project"}, {"formula": "Co4B6O13", "space_group": "I-43m", "share_of_atoms": 0.079, "formation_energy_eV_per_atom": -2.217, "structure_is_from": "the Materials Project"}], "energy_above_that_mixture_meV_per_atom": -6}, "measured": ["Measured at an unlisted temperature: a = 7.535 Å, b = 7.867 Å, c = 11.053 Å, α = 107.95°, β = 94.86° and γ = 90.13° (Latvijas PSR Zinatnu Akademijas Vestis, Khimijas Serija 90, 173, 1990; COD 1534902). The relaxed volume is 5.0% smaller. In the measured cell, the relaxed fractional coordinates put every atom but H within 0.13 Å of its measured place, and every H within 0.36 Å. A measured place of H is often rough, above all where it was found with X-rays, which hardly see H and put it too near the atom that it is bonded to."], "notes_on_the_results": {"notes": ["DFT reaches this structure both by itself and after a learned potential has taken the relaxation's first steps. No distortion of lower symmetry was looked for, except any that an order of spins or orbitals brings, so the crystal may be unstable against one.", "Through its 6 O, Co shares corners with 4 B. Through their 3 O, B1, B5 and B6 each share corners with 2 B (B–O–B 121 to 124°). Through its 4 O, B2 shares corners with 4 B (B–O–B 118 to 124°). Through their 4 O, B3 and B4 each share corners with 1 Co and 4 B (B–O–B 118 to 124°). That count leaves out N.", "The strongest bonds, judged by their lengths, form separate CoH₁₆B₁₂O₂₈, NH₄ and H₂O groups, and the shortest contact between those is H–O at 1.64 Å. That joins two of one kind of part, and not parts of different kinds. Between atoms other than H it is O–O at 2.63 Å.", "The formation energy is relative to N₂ molecules, H₂ molecules, Co's fitted energy, α-rhombohedral B and O₂'s fitted energy.", "The magnetic order is undecided, since the lowest states are too close to rank with confidence. The spins lie 7.4 Å or more apart and hardly couple, so they would be paramagnetic at all but the lowest temperatures.", "Occupations of the d shells' natural orbitals, out of 1 for each spin, with U = 2.3 eV on Co: Co, majority 1.00 × 5 and minority 1.00, 0.99, 0.11, 0.10, 0.03.", "The electrons with a U may settle in several states, and this is the lowest that a search found in this cell.", "The band gap is direct, at the zone-boundary point k = (0.5, −0.5, 0). Both edges of the gap belong to the minority spin. The conduction bands are as low at the zone-boundary point k = (0, 0.5, −0.5), to within 0.01 eV. Here k is in the reciprocal axes of the conventional cell."]}, "run_times": {"relaxation_and_ground_state": ["The learned potential PET-OMat, first guess at the structure, which DFT may not use (73 atoms): 25 s on 4 vCPUs (Intel Xeon).", "r²SCAN+U+rVV10 single point, 21 runs: from 7 s (73 atoms, 18 k-points, light settings) to 81 s (146 atoms, 12 k-points, spin-polarised, light settings) on 16 vCPUs, summing to 13 min.", "r²SCAN+U+rVV10 search for the lowest filling of the orbitals, 3 runs (73 atoms, 6 k-points, spin-polarised, light settings): 54 s to 6.0 min each on 16 vCPUs (Intel Xeon), summing to 8.9 min.", "r²SCAN+U+rVV10 relaxation, 5 runs (spin-polarised): from 50 s (73 atoms, 72 k-points, 2 steps) to 2.4 min (73 atoms, 18 k-points, 11 steps) on 16 vCPUs, summing to 7.2 min.", "r²SCAN+U+rVV10 single point with band energies, 2 runs (73 atoms, 90 k-points, spin-polarised): 1.8 min (bands at 45 k-points) and 3.9 min (bands at 108 k-points) on 16 vCPUs (Intel Xeon).", "Together these used 9.2 vCPU-hours."]}}